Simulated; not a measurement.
{"formula": "Ca2MgAu6", "space_group": "P-3m1", "property": "electric field gradients and quadrupole couplings", "method": {"name": "r²SCAN", "program": "dft", "known_error": "These runs use's own PAW data, which differ from the ground state's."}, "notes": ["The gradients are for atoms at rest. Vzz is the tensor's principal value of largest size. A coupling is the size of eQVzz/h, for the isotope's tabulated quadrupole moment Q (Stone, IAEA, INDC(NDS)-0833, 2021).", "Spin–orbit coupling is left out, which can move the gradients at and beside Au. In our tests it moved some heavy elements' by next to nothing, and Bi's in Bi₂Se₃ by over half."], "caution": "Some of these results are doubtful; see the notes after them.", "structure": {"cell": {"a": 5.904, "c": 6.179}, "sites": [["Ca", "2d", "1/3", "2/3", 0.1469], ["Mg", "1a", 0, 0, 0], ["Au", "6i", 0.1748, 0.8252, 0.6825]], "relaxed_in": "r²SCAN", "starting_structure": "a calculated one from the Alexandria database"}, "values": {"sites": {"Ca": {"Vzz_1e21_V_per_m2": 0.68, "asymmetry": 0.0, "isotope": "43Ca", "quadrupole_coupling_size_MHz": 0.672, "highest_NQR_line_MHz": 0.144}, "Mg": {"Vzz_1e21_V_per_m2": -1.46, "asymmetry": 0.0, "isotope": "25Mg", "quadrupole_coupling_size_MHz": 7.04, "highest_NQR_line_MHz": 2.11}, "Au": {"Vzz_1e21_V_per_m2": -13.7, "asymmetry": 0.15, "Vzz_axis": "at 63° to its shortest bond (to Mg)", "isotope": "197Au", "quadrupole_coupling_size_MHz": 181, "highest_NQR_line_MHz": 90.9}}}, "ground_state": {"method": "r²SCAN", "program": "dft", "energy_above_hull_meV_per_atom": 69, "magnetic_order": "none"}, "notes_on_the_results": {"notes": ["Among the atoms of Au, Vzz lies along 3 different directions.", "By Löwdin's projections in the DFT code, Au's d orbitals hold 9.75 electrons, and dxy + dx²−y² − (dxz + dyz)/2 − dz² is +0.01, with z along the axis of Vzz. These counts move charge from anions to cations, so they compare only between sites with like neighbours, and to about 0.03 electron. A positive imbalance makes Vzz more positive, but uneven p orbitals, which aren't counted, often outweigh it.", "The gradient at Au is less sure than the known error says. Those of linear gold(I) were 11 to 38% too small, and those of square-planar gold(III) up to 1.9 mm/s off, most of all where the measured one is near zero.", "At Ca and Mg, a coarser mesh of k-points may change the gradient by up to a quarter, or by 0.04 × 10²¹ V/m² where it is small."]}, "run_times": {"this_property": ["r²SCAN single point with electric field gradients (9 atoms, 2,250 k-points): 65 s on 4 vCPUs (Intel Xeon).", "r²SCAN single point with electric field gradients on a coarser k-mesh as a check (9 atoms, 1,152 k-points): 28 s on 4 vCPUs (Intel Xeon).", "r²SCAN single point (9 atoms, 576 k-points): 35 s on 4 vCPUs (AMD EPYC).", "Together these used 8.5 vCPU-minutes."]}}